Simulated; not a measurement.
{"formula": "ZnBeCr4S8", "space_group": "F-43m", "property": "Bader charges", "method": {"name": "r²SCAN, with Bader's analysis of the density", "program": "our DFT code", "known_error": "In our tests on over 100 crystals, our DFT code's and VASP's mean charges of an element differed by 0.01 e in the median, and by about 0.3 e at most, in perchlorates, where our DFT code's match a calculation with all the electrons."}, "notes": ["Sites are numbered by element in the order of the structure's list, and are given only where an element's atoms differ by 0.05 e or more.", "A Bader charge is not an oxidation state: in a salt it's usually smaller, and in an alloy it also counts how the atoms share the space.", "Our own script averages the atoms' charges, and gives any maximum of the density on a bond between two like atoms of a non-metal or metalloid to those atoms.", "The remaining notes are on the crystal's structure and ground state.", "r²SCAN can choose the wrong magnetic order, or give one to a crystal that really has none."], "caution": "The crystal's structure or ground state is in some doubt; see the notes after the results.", "values": {"mean_charges_e": {"Zn": 0.98, "Be": 1.68, "Cr": 1.42, "S": -1.04}, "charges_of_unlike_sites_e": {"S1": -1.16, "S2": -0.92}, "mean_basin_volumes_Å3": {"Zn": 12.9, "Be": 2.3, "Cr": 9.5, "S": 23.1}}, "structure": {"cell": {"a": 9.84}, "sites": [["Zn", "4a", 0, 0, 0], ["Be", "4c", 0.25, 0.25, 0.25], ["Cr", "16e", 0.6233, 0.6233, 0.6233], ["S", "16e", 0.3774, 0.3774, 0.3774], ["S", "16e", 0.8651, 0.8651, 0.8651]], "relaxed_in": "r²SCAN", "starting_structure": "a calculated one, made by putting other elements into a structure from the Materials Project or the Crystallography Open Database and relaxing it with the learned potential PET-OMat"}, "ground_state": {"method": "r²SCAN", "program": "our DFT code", "energy_above_hull_meV_per_atom": 4, "magnetic_order": "antiferromagnetic"}, "notes_on_the_results": {"notes": ["The remaining notes are on the crystal's structure and ground state.", "In its magnetic order, a distortion strains the crystal by up to 0.3% and shifts atoms by up to 0.01 Å, which is averaged out in the structure that is given.", "Without a U, the gap in r²SCAN of a compound with moments on an open d shell can be several times too narrow."]}, "run_times": {"this_property": ["Our DFT code, r²SCAN single point with Bader charges (28 atoms, 96 k-points, spin-polarised): 38 s on 16 vCPUs (Intel Xeon)."]}}